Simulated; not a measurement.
{"series": "Pt(CH3)3(Cp)* + H* → Pt(CH3)2(Cp)* + CH4* (Cp is cyclopentadienyl, C5H5), on the clean faces of conductors", "what_changes": "the face", "about": "These values are gathered from the members' own records, and the series may have further members that aren't given here. A pair of members is compared in the methods that have both. The methods disagree on it if two put it in opposite orders, each by more than any stated margin, and it's otherwise too close to tell if one is within that margin. Signs are counted likewise. A percentage is null where the mean size is within the margin. Agreement between methods doesn't show that they're right.", "quantities": [{"quantity": "the reaction's energy, in eV", "methods_and_checks": ["Plane-wave PAW DFT. rev-vdW-DF2 made the structures and vibrations, from starts that learned potentials proposed, and r²SCAN+rVV10, optB88-vdW and RPBE are single points on those structures. optB88-vdW is close kin to rev-vdW-DF2, so their agreement shows little, and RPBE has no dispersion, so it binds large fragments too weakly. A star marks what is adsorbed. Each fragment is alone in its cell on a clean face, where a film that grows is crowded and rough. Energies are electronic, with no zero-point energy unless they say so. Against 9 binding energies of H, O and small molecules on Ru, Rh and Ir, derived from measurements, the mean absolute error was 0.33 eV (29% of the mean size) in rev-vdW-DF2, 0.49 (43%) in r²SCAN+rVV10, 0.33 (29%) in optB88-vdW and 0.29 (25%) in RPBE. In rev-vdW-DF2, all of them were too strong. RPBE's error is mostly that of NH₃ and two alkanes, which it binds too weakly or not at all. In rev-vdW-DF2, 7 differences between them of over 0.2 eV (0.61 on average) were 25% off, and 100% had the right sign. So rev-vdW-DF2 missed our pass mark (0.2 eV and 25%, with differences under 50% off and 85% right in sign). Trends between faces are barely tested. No measured case had a halogen, a precursor or a large ligand, or was on Mo or a compound. In all 26 whole reactions that were checked against tabulated enthalpies (of metal halides, carbonyls and RuO₄), all four methods put the way from the gaseous precursor to the film too far uphill, by a mean 1.6 to 1.9 eV a molecule (47% to 57% of the mean size). Their spread doesn't show this error, and how it's shared among the steps is unknown."], "members": [{"member": "Pt(111)", "note": "Pt(CH3)3(Cp)* is taken as it lands from the gas, with no full bond from its Pt to the slab. A form with one may be much lower, and may be the one in which it lands on another face. Pt(CH3)2(Cp)* has a ring that lies on the slab, and holds its Pt by only one carbon, so it's well on the way to splitting.", "rev-vdW-DF2": -2.09, "r²SCAN+rVV10": -2.23, "optB88-vdW": -2.14, "RPBE": -1.64}, {"member": "PtSi(011)", "note": "Pt(CH3)3(Cp)* is taken as it lands from the gas, with no full bond from its Pt to the slab. A form with one may be much lower, and may be the one in which it lands on another face.", "rev-vdW-DF2": -1.91, "r²SCAN+rVV10": -1.98, "optB88-vdW": -1.9, "RPBE": -1.31}], "agreement": {"margin": 0.05, "all methods but RPBE": {"on_each_member's_sign": {"agree": 2, "disagree": 0}, "on_each_pair's_order": {"agree": 1, "disagree": 0}}, "all methods": {"on_each_member's_sign": {"agree": 2, "disagree": 0}, "on_each_pair's_order": {"agree": 1, "disagree": 0}}, "r²SCAN+rVV10 against rev-vdW-DF2": {"on_each_member's_sign": {"agree": 2, "disagree": 0}, "on_each_pair's_order": {"agree": 1, "disagree": 0}, "mean_difference": -0.105, "mean_absolute_difference_as_percent_of_the_mean_size": 5.3, "mean_absolute_difference_in_changes_between_members_as_percent_of_their_mean_size": 38.9}, "optB88-vdW against rev-vdW-DF2": {"on_each_member's_sign": {"agree": 2, "disagree": 0}, "on_each_pair's_order": {"agree": 1, "disagree": 0}, "mean_difference": -0.02, "mean_absolute_difference_as_percent_of_the_mean_size": 1.5, "mean_absolute_difference_in_changes_between_members_as_percent_of_their_mean_size": 33.3}, "RPBE against rev-vdW-DF2": {"on_each_member's_sign": {"agree": 2, "disagree": 0}, "on_each_pair's_order": {"agree": 1, "disagree": 0}, "mean_difference": 0.525, "mean_absolute_difference_as_percent_of_the_mean_size": 26.2, "mean_absolute_difference_in_changes_between_members_as_percent_of_their_mean_size": 83.3}}}, {"quantity": "the barrier, as the rise from the reactants to the highest of them, the top and the products, in eV", "methods_and_checks": ["Plane-wave PAW DFT. rev-vdW-DF2 made the structures and vibrations, from starts that learned potentials proposed, and r²SCAN+rVV10, optB88-vdW and RPBE are single points on those structures. optB88-vdW is close kin to rev-vdW-DF2, so their agreement shows little, and RPBE has no dispersion, so it binds large fragments too weakly. A star marks what is adsorbed. Each fragment is alone in its cell on a clean face, where a film that grows is crowded and rough. Energies are electronic, with no zero-point energy unless they say so. Against 15 barriers of small molecules on Ru, Rh, Ir and NiAl, derived from measurements (three are those of functionals that match molecular beams, one of them RPBE), the mean absolute error was 0.41 eV (46% of the mean size) in rev-vdW-DF2, 0.50 (55%) in r²SCAN+rVV10, 0.35 (39%) in optB88-vdW and 0.16 (18%) in RPBE. On average rev-vdW-DF2 put the 7 from the gas 0.56 eV (77%) too low, the 5 splittings on the surface 0.29 eV (31%) too low and the 3 recombinations 0.28 eV (22%) too high. In rev-vdW-DF2, 29 differences between them of over 0.2 eV (0.87 on average) were 58% off, and 86% had the right sign. So rev-vdW-DF2 missed our pass mark (0.2 eV and 25%, with differences under 50% off and 85% right in sign). RPBE met it. Trends between faces are barely tested. No measured case had a halogen, a precursor or a large ligand, or was on Mo or a silicide. In all 26 whole reactions that were checked against tabulated enthalpies (of metal halides, carbonyls and RuO₄), all four methods put the way from the gaseous precursor to the film too far uphill, by a mean 1.6 to 1.9 eV a molecule (47% to 57% of the mean size). Their spread doesn't show this error, and how it's shared among the steps is unknown."], "members": [{"member": "Pt(111)", "note": "Pt(CH3)3(Cp)* is taken as it lands from the gas, with no full bond from its Pt to the slab. A form with one may be much lower, and may be the one in which it lands on another face. Pt(CH3)2(Cp)* has a ring that lies on the slab, and holds its Pt by only one carbon, so it's well on the way to splitting.", "rev-vdW-DF2": 1.29, "r²SCAN+rVV10": 1.48, "optB88-vdW": 1.26, "RPBE": 1.31}, {"member": "PtSi(011)", "note": "Pt(CH3)3(Cp)* is taken as it lands from the gas, with no full bond from its Pt to the slab. A form with one may be much lower, and may be the one in which it lands on another face.", "rev-vdW-DF2": 1.0, "r²SCAN+rVV10": 1.12, "optB88-vdW": 0.98, "RPBE": 1.09}], "agreement": {"margin": 0.05, "all methods but RPBE": {"on_each_member's_sign": {"agree": 2, "disagree": 0}, "on_each_pair's_order": {"agree": 1, "disagree": 0}}, "all methods": {"on_each_member's_sign": {"agree": 2, "disagree": 0}, "on_each_pair's_order": {"agree": 1, "disagree": 0}}, "r²SCAN+rVV10 against rev-vdW-DF2": {"on_each_member's_sign": {"agree": 2, "disagree": 0}, "on_each_pair's_order": {"agree": 1, "disagree": 0}, "mean_difference": 0.155, "mean_absolute_difference_as_percent_of_the_mean_size": 13.5, "mean_absolute_difference_in_changes_between_members_as_percent_of_their_mean_size": 24.1}, "optB88-vdW against rev-vdW-DF2": {"on_each_member's_sign": {"agree": 2, "disagree": 0}, "on_each_pair's_order": {"agree": 1, "disagree": 0}, "mean_difference": -0.025, "mean_absolute_difference_as_percent_of_the_mean_size": 2.2, "mean_absolute_difference_in_changes_between_members_as_percent_of_their_mean_size": 3.4}, "RPBE against rev-vdW-DF2": {"on_each_member's_sign": {"agree": 2, "disagree": 0}, "on_each_pair's_order": {"agree": 1, "disagree": 0}, "mean_difference": 0.055, "mean_absolute_difference_as_percent_of_the_mean_size": 4.8, "mean_absolute_difference_in_changes_between_members_as_percent_of_their_mean_size": 24.1}}}]}